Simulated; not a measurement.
{"formula": "Sc3Mg3Zn2", "space_group": "R3m", "property": "plasma frequency and Fermi velocity", "method": {"name": "r²SCAN", "program": "The DFT code and BoltzTraP2 26.3.1", "known_error": "In our tests on 28 metals, its plasma frequencies missed the measured ones by 13% in the median and were mostly too high, most of all in the magnets Fe and FeSn, at 1.7 and 2.6 times the measured."}, "notes": ["BoltzTraP2 interpolated the bands from 396 irreducible k-points. The sums over the Fermi surface are at 300 K, without spin–orbit coupling. The plasma frequency is Drude's, unscreened. All electrons are taken to have one mean free path λ, which isn't calculated. Correlations that make electrons heavier are left out."], "values": {"plasma_frequency_eV": 3.01, "rms_fermi_velocity_1e5_m_per_s": 3.33, "resistivity_times_mean_free_path_1e-16_ohm_m2": 20.2, "lowest_plasma_frequency_eV": 2.8, "highest_plasma_frequency_eV": 3.4, "resistivity_times_mean_free_path_along_best_axis_1e-16_ohm_m2": 15.1, "resistivity_times_mean_free_path_along_worst_axis_1e-16_ohm_m2": 24.1}, "structure": {"cell": {"a": 4.837, "c": 23.913}, "sites": [["Sc", "3a", 0, 0, 0], ["Sc", "3a", 0, 0, 0.2482], ["Sc", "3a", 0, 0, 0.4994], ["Mg", "3a", 0, 0, 0.1238], ["Mg", "3a", 0, 0, 0.6257], ["Mg", "3a", 0, 0, 0.7503], ["Zn", "3a", 0, 0, 0.372], ["Zn", "3a", 0, 0, 0.8757]], "relaxed_in": "r²SCAN", "starting_structure": "a calculated one from the Alexandria database"}, "ground_state": {"method": "r²SCAN", "program": "dft", "energy_above_hull_meV_per_atom": 64, "magnetic_order": "none"}, "notes_on_the_results": {"notes": ["The plasma frequency is 2.80 eV in the ab plane and 3.40 along c, with a root mean square of 3.01.", "The resistivity times λ is 24.1 × 10⁻¹⁶ Ω m² in the ab plane and 15.1 along c, with a harmonic mean of 20.2."]}, "run_times": {"this_property": ["r²SCAN single point with band energies, 2 runs (8 atoms, 256 k-points): 29 s (bands at 144 k-points) and 33 s (bands at 58 k-points) on 4 vCPUs (AMD EPYC).", "r²SCAN single point with band energies, 3 runs (8 atoms, 256 k-points): from 18 s to 27 s (both of those: bands at 320 k-points) on 16 vCPUs, summing to 70 s.", "BoltzTraP2, band interpolation and Boltzmann transport, 3 runs (8 atoms, 5 bands): from 4 s (58 irreducible k-points) to 4 s (396 irreducible k-points) on 4 vCPUs (Intel Xeon), summing to 12 s.", "Together these used 24 vCPU-minutes."]}}